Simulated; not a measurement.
{"formula": "LiCaGdSe3", "space_group": "C2/m", "property": "magnetic ground state among collinear orders", "method": {"name": "r²SCAN", "program": "dft", "known_error": "On compounds whose moments are Gd's in our tests, it told rightly whether a magnet has a net moment or is an antiferromagnet in 74 of 88, and gave a net moment to 14 of the 68 antiferromagnets. Its competing phases and elements may have used any of our builds. Put on one zero, their energies agreed within 0.13 meV per atom in nine of ten, but about one magnetic run in fifty ended in another state."}, "notes": ["The moments are spins alone, and a site's is that within a sphere whose radius is about 0.4 of its atom's shortest bond.", "The gap in r²SCAN is typically 20 to 30% too narrow, by our tests."], "caution": "Some of these results are doubtful; see the notes after them.", "structure": {"cell": {"a": 17.705, "b": 4.05, "c": 8.465, "beta": 104.19}, "sites": [["Li", "4i", 0.0013, 0, 0.7002], ["Ca", "4i", 0.37, 0, 0.9356], ["Gd", "4i", 0.3338, 0, 0.4061], ["Se", "2a", 0, 0, 0], ["Se", "2d", 0, 0.5, 0.5], ["Se", "4i", 0.1662, 0, 0.3488], ["Se", "4i", 0.177, 0, 0.8335]], "relaxed_in": "r²SCAN", "starting_structure": "a calculated one from the Open Quantum Materials Database"}, "values": {"magnetic_order": "antiferromagnetic", "kind_of_order_is_decided_in_this_method": true, "net_moment_μB_per_formula_unit": 0.0, "site_moments_μB": {"Gd": [6.98, -6.98]}, "list_of_orders": [{"order": "the ground state's order (spins opposed in none of the Gd–Gd pairs at 4.05 Å, all at 4.21 Å, all at 5.71 Å and all at 7.08 Å)", "energy_meV_per_magnetic_atom": -2.4}, {"order": "spins opposed in none of the Gd–Gd pairs at 4.05 Å, all at 4.21 Å, all at 5.71 Å and none at 7.08 Å", "energy_meV_per_magnetic_atom": -2.3}, {"order": "spins opposed in all of the Gd–Gd pairs at 4.05 Å, half at 4.21 Å, all at 5.71 Å and half at 7.08 Å", "energy_meV_per_magnetic_atom": -1.9}, {"order": "spins opposed in none of the Gd–Gd pairs at 4.05 Å, all at 4.21 Å, none at 5.71 Å and all at 7.08 Å", "energy_meV_per_magnetic_atom": -1.3}, {"order": "parallel spins", "energy_meV_per_magnetic_atom": 0}]}, "ground_state": {"method": "r²SCAN", "program": "dft", "energy_above_hull_meV_per_atom": 49}, "notes_on_the_results": {"notes": ["By their coarse meshes of k-points, the list's energies can be several meV off.", "Spins are parallel out to 4.05 Å, and opposed in all of the Gd–Gd pairs at 4.21 Å and in all at 5.71 Å. The spins form alternating (100) layers, 2.9 to 5.7 Å apart. The pairs that Se bridges at over 140° are Gd–Se–Gd at 5.71 Å (180°), all opposed.", "This is the lowest state found from ten collinear starts. The list's distances and energies, per Gd, are from rougher runs with fewer k-points, on the structure relaxed from parallel spins. With the full k-points, and relaxed only where that promised a gain, this state lies 2.3 meV per Gd below parallel spins. Relaxing this order promised next to no gain, so its structure is the one to which the parallel start relaxed. The list leaves out further states, from −1.3 up."]}}